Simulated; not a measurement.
{"formula": "Hf2CoNi", "space_group": "Fm-3m", "property": "plasma frequency and Fermi velocity", "method": {"name": "r²SCAN", "program": "The DFT code and BoltzTraP2 26.3.1", "known_error": "In our tests on 28 metals, its plasma frequencies missed the measured ones by 13% in the median and were mostly too high, most of all in the magnets Fe and FeSn, at 1.7 and 2.6 times the measured."}, "notes": ["BoltzTraP2 interpolated the bands from 120 irreducible k-points. The sums over the Fermi surface are at 300 K, without spin–orbit coupling. The plasma frequency is Drude's, unscreened. All electrons are taken to have one mean free path λ, which isn't calculated. Correlations that make electrons heavier are left out.", "These are the figures of the magnetic order that is given, and can change much with that order.", "The remaining notes are on the crystal's structure and ground state.", "r²SCAN puts the magnetic metals Cr, Fe and Co too low in energy beside many of their compounds, so one that has been made can seem unstable, most of all where that element is among its competing phases.", "r²SCAN can give a metal moments that are too large, or that the real one lacks, and can choose the wrong order."], "values": {"plasma_frequency_eV": 4.21, "rms_fermi_velocity_1e5_m_per_s": 3.88, "resistivity_times_mean_free_path_1e-16_ohm_m2": 11.4, "spin_polarisation_of_current_percent": 9}, "structure": {"cell": {"a": 6.328}, "sites": [["Hf", "8c", 0.25, 0.25, 0.25], ["Co", "4a", 0, 0, 0], ["Ni", "4b", 0.5, 0.5, 0.5]], "relaxed_in": "r²SCAN", "starting_structure": "a calculated one from the Alexandria database"}, "ground_state": {"method": "r²SCAN", "program": "dft", "energy_above_hull_meV_per_atom": 83, "magnetic_order": "ferrimagnetic"}, "notes_on_the_results": {"notes": ["The mean plasma frequency is 3.11 eV for the majority spin and 2.84 eV for the minority spin, which add in squares. In these sums the two spins have 0.39 and 0.33 states per eV and atom, with root-mean-square velocities of 3.89 and 3.87 × 10⁵ m/s. With one relaxation time, the current's spin polarisation is 9%, in favour of the majority spin.", "The remaining notes are on the crystal's structure and ground state.", "Another structure of this formula, one built by analogy with a form of Zr₂CoNi, in space group Amm2, lies 18 meV per atom below the crystal."]}, "run_times": {"this_property": ["r²SCAN single point with band energies, 2 runs (4 atoms, 16×16×16 k-mesh, spin-polarised): 35 s (bands at 120 k-points) and 58 s (bands at 56 k-points) on 4 vCPUs (Intel Xeon).", "r²SCAN single point with band energies (4 atoms, 16×16×16 k-mesh, bands at 320 k-points, spin-polarised): 26 s on 16 vCPUs (Intel Xeon).", "BoltzTraP2, band interpolation and Boltzmann transport, 2 runs (4 atoms): 10 s (7 bands, 56 irreducible k-points) and 12 s (8 bands, 120 irreducible k-points) on 4 vCPUs (Intel Xeon).", "Together these used 15 vCPU-minutes."]}}